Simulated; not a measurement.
{"formula": "La4Te2S3", "space_group": "Cmce", "property": "electric field gradients and quadrupole couplings", "method": {"name": "r²SCAN+rVV10", "program": "dft", "known_error": "In our tests on 74 crystals, 83 quadrupole couplings of various elements lay typically 10% from the measured ones, and within 25% four times in five, though small ones can be far off."}, "notes": ["The gradients are for atoms at rest. Vzz is the tensor's principal value of largest size. A coupling is the size of eQVzz/h, for the isotope's tabulated quadrupole moment Q (Stone, IAEA, INDC(NDS)-0833, 2021). A site's number counts its element's sites in the structure's order.", "Spin–orbit coupling is left out, which can move the gradients at and beside Te. In our tests it moved some heavy elements' by next to nothing, and Bi's in Bi₂Se₃ by over half."], "caution": "Some of these results are doubtful; see the notes after them.", "values": {"sites": {"La1": {"Vzz_1e21_V_per_m2": -8.38, "asymmetry": 0.86, "Vzz_axis": "towards a neighbouring S", "isotope": "139La", "quadrupole_coupling_size_MHz": 41.7, "highest_NQR_line_MHz": 8.24}, "La2": {"Vzz_1e21_V_per_m2": -7.83, "asymmetry": 0.34, "Vzz_axis": "at 49° to its shortest bond (to S)", "isotope": "139La", "quadrupole_coupling_size_MHz": 39.0, "highest_NQR_line_MHz": 8.26}, "Te": {"Vzz_1e21_V_per_m2": 7.72, "asymmetry": 0.66}, "S1": {"Vzz_1e21_V_per_m2": 4.84, "asymmetry": 0.43, "isotope": "33S", "quadrupole_coupling_size_MHz": 8.11, "highest_NQR_line_MHz": 4.18}, "S2": {"Vzz_1e21_V_per_m2": 2.4, "asymmetry": 0.32, "isotope": "33S", "quadrupole_coupling_size_MHz": 4.03, "highest_NQR_line_MHz": 2.05}}}, "structure": {"cell": {"a": 7.804, "b": 16.32, "c": 7.871}, "sites": [["La", "8e", 0.25, 0.0348, 0.25], ["La", "8f", 0, 0.1993, 0.9569], ["Te", "8f", 0, 0.1069, 0.5776], ["S", "4a", 0, 0, 0], ["S", "8e", 0.25, 0.2115, 0.25]], "relaxed_in": "r²SCAN+rVV10", "starting_structure": "a calculated one from the Alexandria database"}, "ground_state": {"method": "r²SCAN+rVV10", "program": "dft", "energy_above_hull_meV_per_atom": 86, "magnetic_order": "none"}, "notes_on_the_results": {"notes": ["At Te, S1 and S2, a coarser mesh of k-points may change the gradient by up to a quarter, or by 0.04 × 10²¹ V/m² where it is small.", "Where the asymmetry is near 1, Vzz's sign and axis say little."]}, "run_times": {"this_property": ["r²SCAN+rVV10 single point with electric field gradients, 2 runs (18 atoms): 32 s (200 k-points) and 49 s (420 k-points) on 16 vCPUs (Intel Xeon)."]}}